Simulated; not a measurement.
{"formula": "WMoTe2Se2", "space_group": "P-6m2", "property": "point defect", "of": {"defect": "Mo vacancy"}, "method": {"name": "HSE06 supercell at one k-point, with the atoms held where r²SCAN+rVV10 left them after a search in PBEsol, and corrected for its size", "program": "VASP 6.6.1, with our DFT code for the band gap and the permittivities, and pydefect 0.10.1 for the correction"}, "notes": ["Charges from +2 to −4 were calculated, in a supercell of 54 atoms whose images lie 10.2 Å apart. There, at one mean-value k-point, away from Γ, VASP relaxed 36 defect structures with PBEsol, and then, with r²SCAN+rVV10, the best at each charge that the defect held. A relaxation stops, often at its first step in the second functional, once it is predicted to gain under 4 meV more in the first or 8 meV in the second, and that gain is counted. One that runs out of steps may have up to 50 meV left. The size correction (after Kumagai and Oba) uses a static permittivity of 7.5 to 18.2 by axis.", "Each charge's spin was chosen at a k-point that splits degenerate levels, and in PBEsol unless another came close there, so a higher one may be the true one.", "The remaining notes are on the crystal's structure and ground state.", "Without spin–orbit coupling, a narrow gap in r²SCAN+rVV10 of a compound of Sb, Te, Hg or Tl can be too wide as well as too narrow.", "With spin–orbit coupling a gap in r²SCAN+rVV10 is usually too narrow, so it needn't be nearer the real one than the gap without."], "caution": "Some of these results are doubtful; see the notes after them.", "structure": {"cell": {"a": 3.412, "c": 13.708}, "sites": [["W", "1a", 0, 0, 0], ["Mo", "1d", "1/3", "2/3", 0.5], ["Te", "2g", 0, 0, 0.3655], ["Se", "2h", "1/3", "2/3", 0.1187]], "relaxed_in": "r²SCAN+rVV10", "starting_structure": "a calculated one from the Alexandria database"}, "values": {"host_band_gap_eV": 1.06, "stable_charges": null, "transition_levels": [{"charges": "+1/0", "above_valence_band_eV": null, "below_conduction_band_eV": null}, {"charges": "0/-1", "above_valence_band_eV": 0.86, "below_conduction_band_eV": 0.2}]}, "ground_state": {"method": "r²SCAN+rVV10", "program": "our DFT code", "energy_above_hull_meV_per_atom": 35, "magnetic_order": "none"}, "notes_on_the_results": {"notes": ["VASP then ran HSE06 on four of the defect's structures and on the perfect cell, with the atoms held. Those are the states that were stable in r²SCAN or might become so, and the hybrid hasn't tested any other charge. The valence-band top is the perfect cell's highest level, moved by r²SCAN's step from its k-point to the true top, and the gap of 1.1 eV is HSE06's by our DFT code. These values leave out spin–orbit coupling, which narrows the ground state's gap by 0.13 eV.", "A carrier is widely spread in the hybrid. In so small a cell its exchange with itself and the size correction then make its level too deep, so that isn't settled.", "As the Fermi level rises through the gap, the defect's charge seems to go from +1 to 0, then −1. (+1/0) isn't settled, and came out 0.44 eV above the valence-band top and 0.62 eV below the conduction-band bottom. (0/−1) lies 0.86 eV above the valence-band top and 0.20 eV below the conduction-band bottom.", "Counting from the valence-band top, the study from r²SCAN+rVV10's energies, in the same gap, has no level in the gap.", "At a charge of −1, with one unpaired electron, its 6 nearest Te (at first 2.70 Å away) move by up to 0.3 Å inwards. At a charge of 0, with two unpaired electrons and 51% of the atoms' spin on four Mo, its 6 nearest Te (at first 2.70 Å away) move by up to 0.3 Å inwards. At a charge of +1, with one unpaired electron and 57% of the atoms' spin on two Mo, its 6 nearest Te (at first 2.70 Å away) move about 0.15 Å inwards.", "At a charge of +1 a carrier has a wide orbital, which in so small a cell gains up to 0.11 eV too much by exchange with itself, so it may be bound that much less.", "At a charge of −2 or above, the vacancy's holes can bond the anions around it in many ways. So further starting structures brought those anions together, or moved one towards the empty site. The most promising new structures, if any, were also relaxed in r²SCAN+rVV10, and count where it finds them clearly lower. A still lower one isn't ruled out. Not every starting structure settled in the search for a distortion that traps a hole at a charge of −2, so a lower state at a charge of −1 may have been missed.", "In r²SCAN another spin lay about as low at a charge of 0. The hybrid wasn't run with that spin, so such a charge may be more stable than it seems here."], "on_the_method": {"known_error": "This sort of defect wasn't checked systematically, but donors' levels deeper than 0.1 eV were 0.3 eV from measured ones on average, and anion vacancies' 0.5 eV."}}, "run_times": {"this_property": ["Our DFT code, r²SCAN single point, 2 runs (6 atoms): 8 s (98 k-points) and 11 s (363 k-points) on 4 vCPUs (AMD EPYC).", "Our DFT code, r²SCAN single point with band energies, 2 runs (6 atoms, 243 k-points): 10 s (bands at 18 k-points) and 21 s (bands at 98 k-points) on 4 vCPUs (AMD EPYC).", "Our DFT code, HSE06 single point with band energies (6 atoms, 128 k-points, bands at 3 k-points): 1.7 min on 16 vCPUs (Intel Xeon).", "Our DFT code, HSE06 single point (6 atoms, 128 k-points): 29 s on 16 vCPUs (AMD EPYC).", "Our DFT code, r²SCAN single point with band energies (6 atoms, 243 k-points, bands at 4 k-points): 10 s on 4 vCPUs (Intel Xeon).", "Our DFT code, r²SCAN DFPT Γ-point phonons, permittivity and Born charges with their ground state (6 atoms, 363 k-points, further k-points of its own for the field's response): 38 s on 16 vCPUs (AMD EPYC).", "pydefect, finite-size charge corrections, 34 runs: 2 to 4 s each on 4 vCPUs (AMD EPYC), summing to 81 s.", "Its runs, timed or not, include those on the perfect crystal, and the semilocal search for the defect's structures."]}}